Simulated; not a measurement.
{"formula": "TiSn2O4", "space_group": "P4_2/mbc", "property": "point defect", "of": {"defect": "Cl on O's site", "site": ["O", "8h", 0.0979, 0.6191, 0]}, "method": {"name": "r²SCAN supercell at one k-point, searched from several starting structures in PBEsol, relaxed in VASP, given its energies by single points in our DFT code, corrected for its size, and set against HSE06's band edges", "program": "VASP 6.6.1 for the supercells' structures, with our DFT code for their energies, our DFT code for the band edges and the permittivity, our DFT code for the search for higher spins, and pydefect 0.10.1 for the correction", "known_error": "Twenty donors' levels were 0.15 eV from measured ones on average, but the seven deeper than 0.1 eV were 0.4 off and the worst 1.4; formation energies were 0.5 eV off for Schottky and Frenkel pairs, nearly all in halides, and a like calculation of neutral oxygen vacancies was 0.8 eV off. All those tests but the oxygen vacancies' had VASP's energies for the supercells, and not our DFT code's. For those energies the cells weren't relaxed again in our DFT code, which would usually change the energies only slightly. A capture's relaxation and emission peak are more sensitive to that."}, "notes": ["Cl₂ and O₂ are taken as no richer than at 1000 K and 1 bar, and all else is at 0 K.", "Only the nearest neighbours are listed, so longer bonds may be left out.", "The remaining notes are on the crystal's structure and ground state.", "The gap in r²SCAN is typically 20 to 30% too narrow, by our tests."], "caution": "Some of these results are doubtful; see the notes after them.", "structure": {"cell": {"a": 8.535, "c": 5.922}, "sites": [["Ti", "4d", 0, 0.5, 0.25], ["Sn", "8h", 0.148, 0.1633, 0], ["O", "8g", 0.3366, 0.8366, 0.25], ["O", "8h", 0.0979, 0.6191, 0]], "relaxed_in": "r²SCAN", "starting_structure": "a calculated one from the Materials Project"}, "values": {"host_band_gap_eV": 1.96, "stable_charges": [1, 0], "further_charges_may_be_stable": true, "transition_levels": [{"charges": "+1/0", "above_valence_band_eV": 1.44, "below_conduction_band_eV": 0.52}], "formation_energy_with_fermi_level_at_valence_band_top_eV": {"+1": 0.13, "0": 1.56}, "formation_energy_with_fermi_level_in_mid_gap_eV": 1.1, "growth_for_these_energies": {"favours_the_defect": "most", "chemical_potentials_from_elements_at_0_K_eV": {"Cl": -1.71, "O": -2.8}, "in_equilibrium_with": ["the phases into which the crystal would decompose, in its place", "elemental Sn", "solid TiO₂ from the Materials Project", "solid SnCl₂ from the Materials Project"]}, "unpaired_electrons": {"+1": 0, "0": 1}, "capture_of_a_carrier": {"charge_before": 0, "captures": "hole", "zero_phonon_line_eV": 1.44, "relaxation_energy_eV": 0.51, "mean_phonon_energy_meV": 68, "huang_rhys_factor": 7.5, "classical_barrier_to_nonradiative_capture_eV": 0.42, "emission_peak_if_radiative_eV": 0.93, "emission_width_at_300_K_eV": 0.47}}, "ground_state": {"method": "r²SCAN", "program": "our DFT code", "energy_above_hull_meV_per_atom": 23, "magnetic_order": "none"}, "notes_on_the_results": {"notes": ["Charges from +1 to −1 were calculated, in a supercell of 56 atoms whose images lie 10.4 Å apart. There, at one mean-value k-point, away from Γ, VASP relaxed nine defect structures with PBEsol, and then, with r²SCAN, the best at each charge that the defect held. A relaxation stops, often at its first step in the second functional, once it is predicted to gain under 4 meV more in the first or 8 meV in the second, and that gain is counted. One that runs out of steps may have up to 50 meV left. The size correction (after Kumagai and Oba) uses a static permittivity of 22 to over 200 by axis. Of two sites it is on the one that is lowest at a charge of +1, by 0.10 eV in PBEsol. Its other charges were started only there, and on another site its levels may differ.", "Aligned by the mean electrostatic potential, HSE06's valence-band top lies 0.26 eV below r²SCAN's, and its conduction-band bottom 0.51 eV above r²SCAN's, whose gap is 1.19 eV with the supercell's settings. These values leave out spin–orbit coupling, which hardly changes the ground state's gap. Unless it is said below, a deep level stays put while those edges move, so its depth changes by that edge's shift.", "The formation energies and levels are from single points in our DFT code with r²SCAN, at the same k-point, on the structures that VASP relaxed: the perfect cell's and the defect's at charges of +1, 0 and −1, and also as the trapped electron distorts it. The elements' energies are our DFT code's too, as the chemical potentials are. The structures, the spins, the orbitals that decide which states count and the relaxation that follows a capture are VASP's. So are r²SCAN's own gap and band edges above.", "At a charge of +1, it has 2 Ti at 2.51 Å, 2 Sn at 2.69 to 2.90 Å and 7 O at 2.90 to 3.04 Å, where O had 2 Ti at 1.98 Å, 2 Sn at 2.20 to 2.80 Å and 7 O at 2.63 to 3.13 Å, and lies 0.4 Å off the site, and one Sn atom has moved 0.8 Å away from the defect's site. At a charge of 0, with one unpaired electron and 75% of the atoms' spin on two Ti, it has 2 Ti at 2.53 Å, 2 Sn at 2.67 to 2.88 Å and 7 O at 2.90 to 3.02 Å, where O had 2 Ti at 1.98 Å, 2 Sn at 2.20 to 2.80 Å and 7 O at 2.63 to 3.13 Å, and lies 0.4 Å off the site, and one Sn atom has moved 0.7 Å away from the defect's site.", "These energies put the crystal 23 meV per atom above its competing phases of other formulas, which is within the functional's error, so it is taken as level with them, which narrows the chemical potentials' range or fixes them.", "Where a closed shell's last filled and first empty orbitals lay close in energy and were at least partly localised, our DFT code relaxed it in r²SCAN both without spin and as a triplet. For the charge of −1, where they lay 0.06 eV apart, the triplet was then relaxed in VASP too, and there it lies 0.93 eV lower than the closed shell once the spread carriers have moved with the band edges (0.42 eV lower before), and so takes its place. No state with opposed spins and no net moment was sought.", "At a charge of 0 the defect can capture a hole from the valence-band top, which frees 1.44 eV. The atoms then move, by 1.4 amu^½ Å in mass-weighted distance, and give 0.51 eV to phonons, so the emission peaks at 0.93 eV. Of that relaxation, 0.21 eV is the correction for the cell's size, mostly for the ions' polarisation beyond it. The motion and its forces are only those within the cell. By the forces that set off that motion, the phonons' mean energy is 68 meV, and so the Huang–Rhys factor is 7.5. That makes the band 0.44 eV wide at half its height in the cold, and 0.47 eV at 300 K. The two states' parabolas cross 0.42 eV up, which is the classical barrier to capture without light. Any error in HSE06's gap passes into these energies. Stiff modes rule the phonons' mean energy, so the Huang–Rhys factor is a lower bound. In our tests in GaN, this method's emission peaks were 0.15 to 0.9 eV too low.", "At a charge of −1 the extra electrons spread widely from each of the search's usual starting structures that settled in PBEsol, whose conduction band lies too low. A DX centre isn't ruled out.", "These further numbers aren't settled. A state at a charge of −1 isn't counted, since a carrier is too loosely held for this method to be trusted on its energy. If it is counted, then by r²SCAN's own states, at +1, 0 and −1, (0/−1) lies 0.09 eV below the conduction-band bottom. A carrier in a wide orbital is counted from its band edge there, and moves with it from r²SCAN to HSE06. The energy of so spread an electron depends on the cell. At its one k-point, the perfect crystal's lowest empty level lies 0.25 eV above the conduction-band bottom."]}, "run_times": {"this_property": ["Our DFT code, r²SCAN single point, 6 runs: from 16 s (28 atoms, 24 k-points) to 92 s (56 atoms, 1 k-point, spin-polarised, charged cell) on 4 vCPUs (Intel Xeon), summing to 3.8 min.", "Our DFT code, HSE06 single point with band energies (28 atoms, 54 k-points, bands at 1 k-point): 4.2 min on 16 vCPUs (AMD EPYC).", "Our DFT code, r²SCAN single point with band energies, 2 runs (28 atoms, 54 k-points): 20 s (bands at 4 k-points) and 40 s (bands at 12 k-points) on 4 vCPUs.", "Our DFT code, r²SCAN DFPT Γ-point phonons, permittivity and Born charges with their ground state (28 atoms, 54 k-points, further k-points of its own for the field's response): 3.7 min on 16 vCPUs (AMD EPYC).", "Our DFT code, r²SCAN DFPT Γ-point phonons with their ground state (28 atoms, 192 k-points): 12 min on 16 vCPUs (Intel Xeon).", "pydefect, finite-size charge corrections, 18 runs: 2 to 4 s each on 4 vCPUs (AMD EPYC), summing to 53 s.", "Our DFT code, r²SCAN relaxation of a supercell's atoms, to compare its spins, 2 runs (56 atoms, 1 k-point): 77 s (3 steps) and 3.4 min (spin-polarised, 5 steps) on 4 vCPUs (Intel Xeon).", "Its runs, timed or not, include those on the perfect crystal, and any on an element, but not those behind its hull of competing phases."]}}